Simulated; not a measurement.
{"formula": "CrMnGaC", "space_group": "R3m", "property": "orbital make-up of the electronic states", "method": {"name": "r²SCAN, with Löwdin's projections of the states", "program": "our DFT code", "known_error": "In our tests on 61 crystals, our DFT code and VASP agreed within 0.05 eV on a centre and 1 point on a share nine times in ten, but another choice of orbitals often changes a share by 10 to 60% of itself, and typically moves a centre by 0.1 eV, or by 0.3 for an early metal's d and 0.7 for a metal's p."}, "notes": ["Our DFT code projects the states on free atoms' orbitals, made orthogonal by Löwdin's method, and our own script averages over energy, so counts and shares are approximate.", "A shell's centre is the mean energy of the middle 80% of its filled states, over all its element's atoms, and its marks are the means around their 10% and 90% points. Its count includes its share of the bonds, so a formally empty shell has one too.", "Energies are from the Fermi level, and states are counted down to −12 eV, or −17 for Cr 3d, Ga 4s, Ga 4p and C 2p. A shell may have gaps between its marks, so its centre is a mean and needn't be a level. Weight in a distant band can pull a mark far out, and the centre too.", "Densities of states are of both spins, and are converged to about 5%, except beside narrow peaks and in dips. Those at the Fermi level are averaged over about 0.1 eV, so beside a steep edge they take in its tail.", "The rest of the states lies in shells that aren't named, such as most elements' outer s, or in no orbital, as between the atoms. Most metals' empty p shells aren't projected on, so their neighbours' counts and shares take in part of that weight.", "The remaining notes are on the crystal's structure and ground state.", "r²SCAN puts the magnetic metals Cr, Fe and Co too low in energy beside many of their compounds, so one that has been made can seem unstable, most of all where that element is among its competing phases.", "r²SCAN can give a metal moments that are too large, or that the real one lacks, and can choose the wrong order."], "caution": "The crystal's structure or ground state is in some doubt; see the notes after the results.", "structure": {"cell": {"a": 2.91, "c": 18.644}, "sites": [["Cr", "3a", 0, 0, 0], ["Mn", "3a", 0, 0, 0.2204], ["Ga", "3a", 0, 0, 0.7762], ["C", "3a", 0, 0, 0.6131]], "relaxed_in": "r²SCAN", "starting_structure": "a calculated one from the Alexandria database"}, "values": {"filled_shells": {"Cr 3d": {"electrons_per_atom": 5.1, "centre_eV": -2.64, "lower_mark_eV": -6.8, "upper_mark_eV": -0.6}, "Mn 3d": {"electrons_per_atom": 5.6, "centre_eV": -3.09, "lower_mark_eV": -5.6, "upper_mark_eV": -1.1}, "Ga 4s": {"electrons_per_atom": 1.1, "centre_eV": -6.86, "lower_mark_eV": -10.0, "upper_mark_eV": -3.0}, "Ga 4p": {"electrons_per_atom": 2.3, "centre_eV": -3.91, "lower_mark_eV": null, "upper_mark_eV": -1.3}, "C 2p": {"electrons_per_atom": 3.3, "centre_eV": -5.18, "lower_mark_eV": -6.9, "upper_mark_eV": -2.7}}, "states_at_the_fermi_level_per_eV_per_atom": 0.29, "mean_states_per_eV_per_atom_in_ranges_from_the_fermi_level": {"−1.5 to 0 eV": 0.59, "−0.3 to 0 eV": 0.31, "0 to 0.3 eV": 0.45, "0 to 1.5 eV": 0.68}, "shares_at_the_fermi_level_percent": {"Cr 3d": 67, "Mn 3d": 13, "Ga 4p": 9, "C 2p": 8, "Ga 4s": 1, "the rest": 2}, "states_at_the_fermi_level_per_eV_per_atom_of_its_element": {"Cr 3d": 0.78, "Mn 3d": 0.15, "Ga 4s": 0.014, "Ga 4p": 0.11, "C 2p": 0.088}}, "ground_state": {"method": "r²SCAN", "program": "our DFT code", "energy_above_hull_meV_per_atom": 38, "magnetic_order": "antiferromagnetic", "kind_of_order_is_decided_in_this_method": false}, "notes_on_the_results": {"notes": ["Part of Ga 4p lies far down, among the s bands, which pull its lower mark down to −8.7 eV, so that isn't given as a value.", "Within 1.5 eV of the Fermi level the density of states, per eV and atom and averaged over about 0.1 eV, is highest (1.03) at +1.10 eV. Within 1.5 eV of the Fermi level it is lowest (0.28) at −0.10 eV.", "The remaining notes are on the crystal's structure and ground state.", "The magnetic order is undecided, since the lowest states are too close to rank with confidence."]}, "run_times": {"this_property": ["Our DFT code, r²SCAN single point with density of states (8 atoms, 14×14×14 k-mesh, 26×26×26 k-mesh for the density of states, spin-polarised): 72 s on 16 vCPUs (AMD EPYC)."]}}